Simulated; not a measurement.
{"material": "amorphous SiO₂/largely crystalline HfO₂ with an oxide layer of 75% Ti and 25% Nb", "family": "dipole layers between amorphous silica and largely crystalline hafnia", "design": {"dopant": "Ti", "codopant": "Nb", "share": 25}, "added_cations_1e14_per_cm2": {"Nb": 1.81, "Ti": 5.44}, "method": "Learned potentials made this structure. NEP89 quenched the two films, and PET-MAD relaxed them, and then, with every mass set to 25 u, melted the middle of the stack at 5000 K, held it at 3200 K for 4.5 ps, cooled it to 1400 K in 9 ps and then to 100 K, and relaxed it. r²SCAN at 500 eV (PAW, Γ point, dipole correction) then relaxed it for up to 12 steps, towards 0.12 eV/Å. Atoms tagged 0 stayed where the potentials put them, and those tagged 2 moved as one body. The undoped stacks' and crystalline oxides' values were calculated beforehand in the DFT code, with the same PAW files. A threshold shift is the vacuum step of a blank, which is the same stack with a layer of HfO₂, less this stack's.", "check_against_measurements": "This method missed its check: for six elements, differences between mean shifts were 0.32 V off, where 0.25 was allowed and predicting no change gives 0.44. That supports a large change's direction, and not its size. The other quantities are unchecked. No measured shift was compared for Nb. Measured with Ti alone, in other stacks: about +0.25 V for 1 nm of its oxide (Maeng et al., Applied Physics Letters 96, 082905, 2010).", "limits": "There is no silicon channel, gate metal or fixed charge, and the layer was put at the interface by hand. The potentials have no explicit long-range electrostatics. PET-MAD's energies favour large dipoles more than r²SCAN's do, so it probably exaggerates differences between layers. The slab's free faces can set its gap. The melt's height is fixed by an assumed volume for each oxide, which the added thickness mostly repeats.", "note": "This is one small glass. Its step scatters from glass to glass by 0.6 to 1.2 V, depending on the layer, so only the mean of many is a prediction. A state's shares are as the DFT code divides it among the atoms, and another division would give other shares.", "zero_of_the_shifts": "The blank only adds HfO₂ to HfO₂, which should shift nothing, yet its vacuum step lies 0.26 ± 0.05 V from that of the stack with no layer, for an unknown cause. So the zero of these shifts is unsure by about that much, and those from the blank were mostly more negative than the measured ones. This layer's mean shift is negative from the blank and positive from the stack with no layer, so the calculation doesn't show which way it moves a threshold.", "threshold_shift_of_all_cells_V": {"mean": -0.107, "standard_error": 0.066, "cells": 125, "mean_from_the_stack_with_no_layer": 0.155}, "r2SCAN": {"vacuum_step_hafnia_less_silica_eV": -1.451, "slab_gap_eV": 3.403, "highest_filled_state_shares": {"Si": 0.0, "O": 0.95, "Hf": 0.02, "Ti": 0.02, "Nb": 0.0}, "lowest_empty_state_shares": {"Si": 0.0, "O": 0.22, "Hf": 0.04, "Ti": 0.69, "Nb": 0.05}, "threshold_shift_V": -0.39, "largest_force_left_eV_per_angstrom": 0.118, "dopants": {"Nb": {"effective_coordination_number": 4.68, "oxygen_bond_angstrom": 1.936, "share_of_its_oxygens_on_Si": 0.09, "share_of_its_oxygens_on_Hf": 0.91}, "Ti": {"effective_coordination_number": 4.63, "oxygen_bond_angstrom": 1.895, "share_of_its_oxygens_on_Si": 0.32, "share_of_its_oxygens_on_Hf": 0.6}}, "Si_O_Si_bridges": 43, "oxygens_on_one_Si": 10, "O_O_bonds": 0}, "structure_from_the_learned_potentials": {"cell_angstrom": [10.5, 10.5, 29.0], "elements": "Si O O O O Si Si O O O Si O Si O O Si Si O Si Si O O O O O O O Si O O Si O O O O O O O Si O Si Si O O Si O Si O O O O Si O O O O Si O O O Si O O Si O O Si O O Si Si Si O O O O Hf O O Hf Hf O O O O O Hf O O O O O Hf O O O Hf O O O O O O Hf O O Hf Hf Hf O O O O O Hf O O Hf Hf Hf O O Hf O O Hf O O O O Hf Hf O O Hf O Hf O Hf Hf O Hf Hf O O O Ti Nb O Ti Ti O O O O O O Ti O O O O Ti O O O O Nb Ti", "tags": "1111101001001000110101010100110100111100100110101001001000011110010110111121112112111211121211222122111121221212211111122222212121221122221222221111111111111111111111111", "positions_angstrom": [[5.369, 10.292, 14.001], [7.097, 7.071, 12.619], [1.799, 8.786, 11.402], [8.176, 9.452, 12.537], [8.521, 4.838, 12.575], [1.683, 9.349, 5.839], [9.24, 6.743, 9.522], [3.358, 4.165, 8.434], [4.925, 0.256, 5.596], [8.569, 7.808, 10.505], [9.61, 0.079, 6.023], [5.833, 0.377, 8.063], [3.622, 1.346, 11.165], [0.012, 7.313, 8.715], [5.95, 8.423, 5.267], [5.747, 9.278, 8.333], [8.054, 2.175, 9.961], [2.661, 4.107, 13.28], [7.364, 8.308, 6.111], [5.836, 3.275, 11.961], [2.105, 6.207, 7.682], [0.375, 4.409, 12.387], [8.967, 1.576, 5.845], [8.404, 1.566, 13.011], [4.511, 8.769, 7.388], [5.855, 8.859, 9.89], [7.072, 8.589, 7.694], [4.584, 9.181, 5.793], [8.211, 0.674, 10.529], [2.202, 1.012, 11.857], [1.116, 0.447, 8.144], [4.628, 2.201, 12.099], [8.209, 4.13, 6.535], [3.106, 8.949, 5.116], [9.739, 7.37, 12.829], [2.203, 6.423, 12.284], [6.724, 2.877, 10.63], [4.051, 10.406, 10.574], [8.014, 2.541, 6.767], [8.266, 6.064, 8.435], [8.373, 7.928, 12.124], [0.682, 6.831, 7.31], [0.907, 7.991, 6.232], [10.372, 0.065, 11.96], [5.05, 9.324, 11.219], [1.533, 2.036, 8.129], [8.787, 0.354, 12.038], [8.243, 2.182, 8.339], [2.038, 4.669, 10.392], [2.145, 10.183, 7.15], [6.48, 2.259, 6.359], [1.27, 10.31, 11.244], [10.131, 0.107, 7.58], [10.202, 5.732, 6.654], [5.43, 4.865, 11.937], [7.892, 6.78, 5.942], [8.597, 5.654, 6.886], [3.987, 2.076, 7.169], [8.492, 9.428, 5.703], [9.832, 5.521, 10.37], [1.95, 4.853, 12.006], [3.15, 6.844, 9.837], [9.317, 3.004, 10.597], [5.31, 1.259, 6.8], [0.48, 10.253, 5.145], [3.519, 2.181, 9.826], [3.064, 2.584, 8.367], [1.155, 10.465, 9.649], [4.258, 8.06, 11.837], [2.675, 5.5, 9.002], [2.827, 7.54, 11.296], [9.536, 4.35, 11.403], [4.724, 7.25, 17.962], [9.295, 8.194, 19.065], [1.961, 9.15, 22.071], [6.143, 2.454, 18.554], [5.398, 7.656, 16.066], [1.126, 5.554, 18.051], [8.96, 9.15, 22.069], [5.447, 1.016, 19.768], [2.032, 6.373, 19.752], [3.712, 8.824, 23.883], [3.298, 4.386, 16.29], [9.056, 1.547, 15.535], [0.289, 10.492, 20.132], [1.957, 1.178, 21.869], [1.973, 1.434, 19.708], [0.322, 2.665, 20.256], [3.885, 2.328, 19.813], [5.46, 3.899, 22.069], [0.215, 1.626, 18.094], [8.961, 3.902, 22.073], [5.352, 6.282, 19.654], [8.783, 5.869, 15.06], [3.71, 1.131, 23.824], [0.21, 6.384, 23.834], [3.712, 10.263, 22.353], [2.078, 3.218, 18.534], [7.211, 6.382, 23.829], [1.962, 3.902, 22.068], [0.284, 3.737, 16.477], [7.376, 0.224, 20.193], [5.746, 8.888, 14.639], [4.149, 3.39, 18.076], [0.213, 3.572, 23.882], [3.65, 5.088, 20.006], [5.46, 7.678, 23.459], [0.21, 10.265, 22.354], [9.233, 1.322, 19.701], [7.209, 3.572, 23.884], [1.686, 8.125, 18.848], [0.21, 8.826, 23.882], [8.958, 1.178, 21.872], [2.268, 0.004, 18.19], [2.944, 0.366, 16.051], [6.312, 0.913, 14.723], [3.693, 10.399, 20.253], [0.322, 9.429, 17.976], [8.744, 6.4, 19.783], [8.96, 7.678, 23.46], [8.962, 6.43, 21.875], [3.712, 6.382, 23.831], [5.46, 2.427, 23.459], [5.458, 1.177, 21.873], [0.21, 1.132, 23.826], [3.641, 8.949, 18.684], [7.209, 8.824, 23.884], [0.859, 10.476, 16.154], [5.458, 6.425, 21.876], [0.121, 5.382, 20.22], [8.961, 2.427, 23.458], [1.96, 7.679, 23.463], [5.658, 4.862, 18.07], [7.15, 5.207, 20.248], [0.211, 5.017, 22.36], [5.462, 9.149, 22.067], [3.712, 5.016, 22.358], [7.211, 1.131, 23.83], [10.21, 6.042, 16.622], [7.211, 5.014, 22.357], [1.959, 6.43, 21.878], [1.961, 2.427, 23.455], [7.212, 10.265, 22.356], [3.71, 3.573, 23.883], [10.484, 7.933, 16.709], [5.607, 9.875, 18.555], [9.841, 5.811, 13.687], [2.002, 4.004, 15.134], [8.733, 5.485, 17.947], [0.132, 1.723, 16.24], [0.33, 3.754, 18.65], [7.119, 8.246, 16.986], [6.974, 7.69, 19.757], [0.872, 5.634, 14.832], [8.864, 10.424, 18.109], [5.632, 6.076, 14.796], [3.764, 9.041, 16.534], [7.558, 2.14, 14.608], [3.756, 7.585, 20.181], [6.579, 3.415, 13.442], [1.778, 2.126, 15.199], [4.0, 1.765, 16.96], [6.504, 5.5, 13.34], [3.838, 0.194, 14.279], [5.732, 10.155, 12.411], [7.327, 3.402, 16.156], [8.785, 3.084, 18.784], [7.486, 9.127, 18.554], [7.3, 3.854, 17.843]]}, "structure_after_r2SCAN": {"cell_angstrom": [10.5, 10.5, 29.0], "elements": "Si O O O O Si Si O O O Si O Si O O Si Si O Si Si O O O O O O O Si O O Si O O O O O O O Si O Si Si O O Si O Si O O O O Si O O O O Si O O O Si O O Si O O Si O O Si Si Si O O O O Hf O O Hf Hf O O O O O Hf O O O O O Hf O O O Hf O O O O O O Hf O O Hf Hf Hf O O O O O Hf O O Hf Hf Hf O O Hf O O Hf O O O O Hf Hf O O Hf O Hf O Hf Hf O Hf Hf O O O Ti Nb O Ti Ti O O O O O O Ti O O O O Ti O O O O Nb Ti", "tags": "1111101001001000110101010100110100111100100110101001001000011110010110111121112112111211121211222122111121221212211111122222212121221122221222221111111111111111111111111", "positions_angstrom": [[5.531, 9.924, 13.938], [7.199, 6.856, 12.662], [1.856, 8.631, 11.378], [8.294, 9.268, 12.593], [8.585, 4.623, 12.423], [1.683, 9.349, 5.839], [9.277, 6.665, 9.519], [3.358, 4.165, 8.434], [4.925, 0.256, 5.596], [8.65, 7.662, 10.588], [9.61, 0.079, 6.023], [5.833, 0.377, 8.063], [3.66, 1.224, 11.123], [0.012, 7.313, 8.715], [5.95, 8.423, 5.267], [5.747, 9.278, 8.333], [8.146, 1.981, 9.938], [2.706, 3.75, 13.12], [7.364, 8.308, 6.111], [5.935, 3.015, 11.943], [2.105, 6.207, 7.682], [0.44, 4.249, 12.265], [8.967, 1.576, 5.845], [8.501, 1.394, 12.906], [4.511, 8.769, 7.388], [5.884, 8.754, 9.848], [7.072, 8.589, 7.694], [4.584, 9.181, 5.793], [8.343, 0.46, 10.457], [2.256, 0.866, 11.828], [1.116, 0.447, 8.144], [4.702, 1.983, 12.085], [8.209, 4.13, 6.535], [3.106, 8.949, 5.116], [9.818, 7.128, 12.907], [2.358, 6.236, 12.323], [6.812, 2.614, 10.624], [4.107, 10.286, 10.545], [8.014, 2.541, 6.767], [8.266, 6.064, 8.435], [8.469, 7.732, 12.207], [0.682, 6.831, 7.31], [0.907, 7.991, 6.232], [10.457, -0.138, 11.954], [5.105, 9.194, 11.183], [1.533, 2.036, 8.129], [8.877, 0.142, 11.988], [8.243, 2.182, 8.339], [2.025, 4.645, 10.341], [2.145, 10.183, 7.15], [6.48, 2.259, 6.359], [1.34, 10.159, 11.209], [10.131, 0.107, 7.58], [10.202, 5.732, 6.654], [5.559, 4.609, 11.846], [7.892, 6.78, 5.942], [8.597, 5.654, 6.886], [3.987, 2.076, 7.169], [8.492, 9.428, 5.703], [9.886, 5.364, 10.237], [2.028, 4.688, 11.965], [3.222, 6.785, 9.846], [9.439, 2.799, 10.522], [5.31, 1.259, 6.8], [0.48, 10.253, 5.145], [3.532, 2.116, 9.816], [3.064, 2.584, 8.367], [1.2, 10.392, 9.626], [4.33, 7.946, 11.848], [2.675, 5.5, 9.002], [2.903, 7.405, 11.332], [9.626, 4.183, 11.262], [4.944, 6.564, 17.766], [9.453, 7.39, 18.885], [2.112, 8.237, 21.864], [6.253, 1.719, 18.449], [5.531, 7.202, 15.893], [1.236, 4.813, 17.876], [9.11, 8.237, 21.862], [5.571, 0.203, 19.558], [2.17, 5.556, 19.552], [3.862, 7.911, 23.676], [3.361, 3.65, 16.146], [9.116, 0.935, 15.38], [0.422, 9.659, 19.924], [2.108, 0.264, 21.662], [2.088, 0.636, 19.54], [0.434, 1.822, 20.113], [3.988, 1.497, 19.673], [5.611, 2.985, 21.862], [0.327, 0.887, 17.909], [9.112, 2.989, 21.865], [5.492, 5.519, 19.444], [8.823, 5.327, 14.976], [3.861, 0.218, 23.616], [0.36, 5.47, 23.627], [3.863, 9.35, 22.146], [2.167, 2.468, 18.427], [7.361, 5.469, 23.622], [2.112, 2.989, 21.86], [0.394, 3.035, 16.317], [7.504, -0.62, 19.986], [6.018, 8.558, 14.592], [4.235, 2.658, 17.982], [0.364, 2.659, 23.675], [3.79, 4.256, 19.765], [5.611, 6.764, 23.252], [0.36, 9.352, 22.146], [9.365, 0.504, 19.523], [7.36, 2.659, 23.677], [1.83, 7.325, 18.651], [0.36, 7.912, 23.675], [9.109, 0.265, 21.665], [2.37, -0.767, 18.018], [3.009, -0.312, 15.893], [6.347, 0.64, 14.653], [3.855, 9.539, 20.053], [0.463, 8.66, 17.782], [8.882, 5.621, 19.622], [9.11, 6.765, 23.253], [9.112, 5.516, 21.668], [3.862, 5.469, 23.624], [5.61, 1.513, 23.252], [5.609, 0.264, 21.666], [0.361, 0.219, 23.618], [3.749, 8.155, 18.491], [7.359, 7.91, 23.676], [0.953, 9.793, 15.96], [5.609, 5.512, 21.668], [0.264, 4.52, 20.029], [9.111, 1.514, 23.251], [2.11, 6.766, 23.256], [5.735, 4.116, 17.92], [7.301, 4.35, 20.009], [0.361, 4.104, 22.153], [5.612, 8.235, 21.86], [3.862, 4.102, 22.151], [7.362, 0.218, 23.623], [10.303, 5.334, 16.504], [7.362, 4.101, 22.15], [2.11, 5.516, 21.671], [2.111, 1.514, 23.248], [7.362, 9.352, 22.149], [3.861, 2.66, 23.676], [10.628, 7.218, 16.49], [5.752, 9.115, 18.3], [9.902, 5.485, 13.623], [2.07, 3.359, 14.97], [8.867, 4.703, 17.824], [0.213, 1.038, 16.049], [0.42, 2.976, 18.51], [7.347, 7.514, 16.793], [7.137, 6.878, 19.588], [0.914, 5.014, 14.742], [9.02, 9.629, 17.92], [5.644, 5.661, 14.652], [3.829, 8.354, 16.34], [7.66, 1.794, 14.544], [3.887, 6.753, 19.978], [6.681, 3.152, 13.407], [1.862, 1.484, 14.988], [4.056, 1.039, 16.865], [6.627, 5.211, 13.234], [3.953, -0.346, 14.154], [5.894, 9.948, 12.345], [7.493, 2.88, 16.117], [8.907, 2.289, 18.672], [7.643, 8.345, 18.382], [7.41, 3.164, 17.846]]}, "run_times": ["melt and quench of 2 cells with the learned potential PET-MAD, 64 runs (169 atoms): 2,472 to 5,498 s each on 4 vCPUs (AMD EPYC, Intel Xeon).", "r²SCAN relaxation, 127 runs (169 atoms): 113 to 826 s each on 16 vCPUs (AMD EPYC, Intel Xeon).", "HSE06 single point, 4 runs (169 atoms): 507 to 950 s each on 16 vCPUs (AMD EPYC, Intel Xeon)."]}